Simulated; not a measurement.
{"formula": "TeO2", "space_group": "P-1", "property": "lattice thermal conductivity", "of": {"temperature_K": 600}, "method": {"name": "the phonons' Boltzmann equation with three-phonon, four-phonon and isotope scattering, and wave-like tunnelling between branches, on forces from r²SCAN+rVV10", "program": "The DFT code, phono3py 4.13 and FourPhonon 1.3, with our own scripts for the force constants", "known_error": "Our test against measurement left out runs that failed such a check."}, "notes": ["An element's sites are numbered in the order in which the structure lists them.", "Wavevectors q are in the reciprocal axes of the conventional cell.", "The values leave out spin–orbit coupling.", "The remaining notes are on the crystal's structure and ground state.", "The gap in r²SCAN+rVV10 is typically 20 to 30% too narrow, by our tests."], "caution": "Some of these results are doubtful; see the notes after them.", "structure": {"cell": {"a": 5.586, "b": 6.968, "c": 7.85, "alpha": 107.04, "beta": 93.3, "gamma": 109.71}, "sites": [["Te", "2i", 0.034, 0.0363, 0.2492], ["Te", "2i", 0.2563, 0.6741, 0.9727], ["Te", "2i", 0.3824, 0.6327, 0.4132], ["O", "2i", 0.0251, 0.3487, 0.8869], ["O", "2i", 0.0905, 0.332, 0.2644], ["O", "2i", 0.2585, 0.0039, 0.0766], ["O", "2i", 0.2809, 0.0891, 0.4495], ["O", "2i", 0.382, 0.5144, 0.629], ["O", "2i", 0.4724, 0.6759, 0.1706]], "relaxed_in": "r²SCAN+rVV10", "starting_structure": "a calculated one from the Materials Project"}, "values": {"conductivity_W_per_m_K": null}, "ground_state": {"method": "r²SCAN+rVV10", "program": "dft", "energy_above_hull_meV_per_atom": 31, "magnetic_order": "none"}, "notes_on_the_results": {"notes": ["The conductivity isn't settled, since much of the heat would pass by tunnelling between modes, which this method overestimates in a crystal of weakly bound layers, chains or molecules.", "The solution itself came to 1.58 W/(m K), as a mean over directions. That and the figures below may be far off, and count as no values. The force constants were fitted to the forces in 142 randomly displaced supercells, with Born charges found by perturbation theory with r²SCAN.", "By direction, the solution came to 1.13 W/(m K) along a, 1.90 along b and 1.66 along c, and its principal values are 0.82, 1.90 and 2.03. The lowest lies 31° from a. The lowest isn't settled, since much of it is tunnelling between modes, which this method overestimates across weakly bound layers or chains.", "The heat capacity is 2.57 MJ/(m³ K). In displacements as large as classical thermal motion's, the cubic forces are 20% of the harmonic ones. The strongest bonds set that figure, which says little of a loosely held atom. Over all the modes, most of which carry little heat, the phonons' widths are on average 7.6% of their frequencies. Four-phonon collisions make 14% of the scattering of those that carry the heat.", "Half of the heat is carried by phonons below 36 cm⁻¹, and nine tenths below 210, in a spectrum that reaches 753. Half is carried by free paths of over 11 nm, in modes that hold 0.81% of the heat capacity. Half is carried by phonons that are faster than 2.1 km/s, and half by those that live longer than 4.7 ps. These medians follow whichever modes still carry the heat, so more scattering can raise them.", "By frequency, in steps of 50 cm⁻¹ from zero, the shares of the heat are 70, 15, 3, 2, 1, 2, 1 and 1%, with 5% above 400. By branch, counted from the lowest at each wavevector, the first 6 carry 31, 24, 21, 2, 2 and 1%, and the other 48 together 18%.", "These are the 8 modes with the largest shares of the heat on this mesh of 441 wavevectors, each with its number of equivalent wavevectors, its frequency, speed and lifetime, and their joint share: branch 2 at q = (0, 0, 1/7), ×2, 15 cm⁻¹, 2.6 km/s, 28 ps, 2.3%; branch 3 at q = (1/9, 0, 0), ×2, 24 cm⁻¹, 3.6 km/s, 12 ps, 2.0%; branch 3 at q = (1/9, −1/7, 0), ×2, 26 cm⁻¹, 3.5 km/s, 12 ps, 2.0%; branch 3 at q = (0, 1/7, −1/7), ×2, 29 cm⁻¹, 3.9 km/s, 9.7 ps, 1.9%; branch 1 at q = (1/9, 0, −1/7), ×2, 9 cm⁻¹, 2.2 km/s, 27 ps, 1.6%; branch 1 at q = (0, 0, 1/7), ×2, 14 cm⁻¹, 2.2 km/s, 29 ps, 1.6%; branch 3 at q = (0, 0, 1/7), ×2, 26 cm⁻¹, 4.1 km/s, 8.0 ps, 1.5%; branch 2 at q = (1/9, 0, 0), ×2, 14 cm⁻¹, 2.9 km/s, 13 ps, 1.4%. The modes nearest Γ also stand for the longer waves that the mesh misses, so their shares, and those of the lowest frequencies, depend on the mesh.", "It would be 10% higher without four-phonon scattering, the same with one isotope of each element, and the same by relaxation times. Tunnelling between modes gives 38% of it, or 0.60 W/(m K), which is left out of the shares of the heat above. Our own correction for the longest sound waves, which phono3py's mesh samples poorly, gives 9% of the conductivity. In grains of 100 nm, whose walls scatter every phonon, it is 1.43 W/(m K), or 91% as much. That includes 0.60 W/(m K) of tunnelling, which was calculated again with the walls' scattering added to the modes' widths. Of the heat in those grains, tunnelling aside, half is carried below 40 cm⁻¹ and nine tenths below 265, and the lowest three branches carry 73%. Tunnelling isn't calculated again for the mean values without four-phonon scattering and with one isotope of each element, but is held at 0.60 W/(m K).", "By the fitted force constants, the lowest optical mode at Γ is 67 cm⁻¹, with 74% of its kinetic energy on Te (34% on Te1 and 32% on Te3) and 26% on O; and the lowest mode of the waves that double the cell, at q = (1/2, 0, 1/2), is 21 cm⁻¹, moving the atoms mostly along b, with 80% of its kinetic energy on Te (29% on Te3 and 26% on Te1) and 20% on O. Under 40 cm⁻¹ the fit can be off by tens of cm⁻¹, and can hide a weak instability. A mode can be low because its atoms are heavy, so these shares needn't show which atom is held most loosely.", "At 600 K its phonons are strongly damped. Heat then also shifts their frequencies, which is left out, and can change the value by a third or more.", "A separate calculation of its harmonic spectrum, by frozen waves, found no imaginary mode at its own wavevectors.", "The remaining notes are on the crystal's structure and ground state.", "The crystal lies 31 meV per atom above another structure of this formula, a measured one (COD 1530871) in space group P4_32_12, whose strongest bonds, judged by their lengths, form a three-dimensional network."]}, "run_times": {"this_property": ["Drawing of randomly displaced supercells: 3 s on 4 vCPUs (AMD EPYC).", "r²SCAN+rVV10 single point, 146 runs: from 5 s (90 atoms, 2 k-points) to 30 s (90 atoms, 2×2×2 k-mesh) on 16 vCPUs (AMD EPYC), summing to 27 min.", "r²SCAN DFPT permittivity and Born charges with their ground state (18 atoms, 48 k-points, further k-points of its own for the field's response): 27 s on 16 vCPUs (AMD EPYC).", "phono3py and FourPhonon, phonon Boltzmann transport with three-phonon scattering and randomly sampled four-phonon processes, after a fit of force constants to given forces (18 atoms, 441 three-phonon q-points): 17 min on 16 vCPUs (AMD EPYC).", "Together these used 12 vCPU-hours."]}}